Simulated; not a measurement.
{"formula": "Nb4Ni4Si7", "space_group": "I4/mmm", "property": "optical response and colour of a metal", "method": {"name": "r²SCAN", "program": "dft", "known_error": "In our tests on 21 metals, its reflectance near 633 nm missed the measured one by 4 percentage points in the median, but by 19 to 28 in copper, TiN and AuAl₂, and in an earlier test by 38 in VN."}, "notes": ["The spectrum is that of independent particles, without local fields or spin–orbit coupling. The free electrons' damping isn't calculated, but taken as 0.1 eV. The transitions between bands are smeared by 0.1 eV, and their lifetimes, which would smooth peaks and dips, are left out.", "A reflectance is a flat surface's at normal incidence, and the colour is that of its mirror reflection in daylight. They and ε are means over polarisations. The film is free-standing and has that mean ε, and the sunlight is AM1.5G. The sphere is far smaller than the wavelength, and a value for a range is a mean over photon energy.", "The lowest plasmon is taken as the first energy at which ε₁ rises through zero with an ε₂ under 2, or under 5 if that zero is sharp. The strongest peak of energy loss can lie far higher. Over 8 eV ε₁ often grazes zero, so the plasmon can be many eV wide, and another zero could have counted. Its energy hasn't been tested against measurement."], "values": {"unscreened_plasma_energy_of_free_electrons_eV": 2.26, "polarisation_of_plasmon_and_onset": "none, as they are those of the mean ε", "lowest_plasmon_eV": 20.97, "interband_onset_eV": null, "reflectance_percent": {"450 nm": 40, "550 nm": 50, "633 nm": 53, "650 nm": 53}, "permittivity_at_633_nm": {"ε1": 2.4, "ε2": 21}, "interband_ε2": {"0.5 eV": 74, "0.75 eV": 61, "1 eV": 39, "1.25 eV": 30, "1.5 eV": 25, "2 eV": 21, "3 eV": 14, "5 eV": 13}, "colour_CIELAB": {"L*": 76, "a*": 0, "b*": 9, "C*": 9}, "sunlight_absorbed_by_an_opaque_piece_percent": 45, "daylight_through_a_10_nm_film_percent": 25, "width_of_hyperbolic_range_eV": 0.0, "absorption_of_a_small_sphere_in_water_um2_per_um3": {"400 to 700 nm": 14, "700 to 1350 nm": 4.9}, "mean_interband_ε2_from_800_to_2500_nm": 44}, "structure": {"cell": {"a": 12.552, "c": 4.98}, "sites": [["Nb", "8h", 0.3649, 0.3649, 0], ["Nb", "8i", 0.1918, 0, 0], ["Ni", "16k", 0.148, 0.648, 0.25], ["Si", "4e", 0, 0, 0.2505], ["Si", "8h", 0.2084, 0.2084, 0], ["Si", "8i", 0.4068, 0, 0], ["Si", "8j", 0.2075, 0.5, 0]], "relaxed_in": "r²SCAN", "starting_structure": "a calculated one from the Materials Project"}, "ground_state": {"method": "r²SCAN", "program": "dft", "energy_above_hull_meV_per_atom": 0, "magnetic_order": "none"}, "notes_on_the_results": {"notes": ["The free electrons' plasma energy is 2.26 eV (2.2 across c and 2.3 along c). The mean ε₁ first rises through zero at 0.32 eV, but with an ε₂ of 101 that is too damped to count as a plasmon. The lowest zero that is sharp, or has little loss, is the plasmon at 20.97 eV.", "The mean ε₂ of the transitions between bands is already over 1 at 0.3 eV, the lowest energy that is looked at, so no onset is given. A clear window, in which it stays under 1 just above the plasmon, is looked for only where the plasmon lies under 5 eV.", "At 633 nm, depending on the polarisation, it reflects 54% across c and 50% along c, a contrast of 4 points.", "The absorption of a small sphere of it in water has no strong, clear peak between 0.5 and 5 eV, but rises to 35 μm² per μm³ by 5 eV. The sphere's plasmon needs ε₁ near −3.5 and a small ε₂.", "From 6.03 eV to 6.32 eV, ε₁ is negative for one polarisation and positive for another, and that is the widest of several such stretches. But to count as hyperbolic it has to be larger in size than ε₂ in both, and no such range is 0.05 eV wide. Within that stretch it comes nearest at 6.15 eV, where ε is −0.25 + 13i across c and 0.24 + 13i along c."]}, "run_times": {"this_property": ["r²SCAN single point with independent-particle optics (30 atoms, 160 k-points, 203 empty bands): 41 min on 16 vCPUs (AMD EPYC)."]}}